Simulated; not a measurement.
{"fragment": "H", "formula": "H", "covered_by": "N*, 6 in the cell, or 3.7 a nm²", "face": "Ir(111)", "about": "Part of a network of reactions for the thermal atomic layer deposition of Ir on itself. The slab was cut from the crystal at rev-vdW-DF2's lattice (a = 3.859 Å), and is 11.1 Å thick, with its lowest 67% of atoms held. In rev-vdW-DF2's tests of this slab with Cl, CO and an adatom, a finer k-mesh than the energies' moved an energy of adsorption by up to 0.02 eV (1.0%), a wider cell (where the site was the same) by 0.05 eV (2.3%), and more held layers by 0.06 eV (2.9%), where the percentages are of those energies' mean size.", "method": "Plane-wave PAW DFT in our DFT code. rev-vdW-DF2 made the structures and vibrations, from starts that learned potentials proposed, and r²SCAN+rVV10, optB88-vdW and RPBE are single points on those structures. optB88-vdW is close kin to rev-vdW-DF2, so their agreement shows little. RPBE has no dispersion, so it binds large fragments too weakly, to the slab and to each other. A star marks what is adsorbed. Energies are electronic, with no zero-point energy unless they say so. PET-MAD ran with D3 dispersion. The slab is Ir150, with its lowest 100 atoms held, in a cell of 1.61 nm² by 25 Å, with a dipole correction. Its k-mesh is 2×2 shifted for structures and 3×3 shifted for energies, which are extrapolated from a Gaussian smearing of 0.2 eV. Each energy had a search for lower electronic states. rev-vdW-DF2's also tested for a magnet, and the other methods have spin only where it found one. In a bond or a structure the slab's atoms are marked (s) and the layer's (l), and z is from the slab's highest atom under the layer alone. Atoms count as bonded within 1.22 times the sum of their covalent radii plus 0.1 Å, and hollows of different stacking aren't told apart. Wavenumbers are with the slab held still, so by the reduced mass the stretch of a bond to one of its atoms is too low, by up to about half where that atom is much the lighter. The layer is held still too, so the stretch of a heavy atom's bond to one of its light atoms can be several times too low. The layer's copies are spectators, and whatever the equation names is added to them. Every structure has that same count, which stay whole on the slab but are arranged anew, and its energy is taken against the layer alone, as its own search arranged it, which needn't be the lowest way. What is added can squeeze the spectators into the rest of a small cell, which can cost more than on a wide face at this coverage. Only a metal atom that is added, bare or in a complex, may bond to spectators, and not if one of its ligands is their like. Any other bond to one counts as another species, and so as another step. Whether such a layer would form, or last at a process's temperature, isn't tested here.", "the_layer_alone_in_rev-vdW-DF2": {"copies_by_their_bonds": {"N to 3 Ir": 6}}, "known_errors": ["Against 9 binding energies of H, O and small molecules on Ru, Rh and Ir, derived from measurements, the mean absolute error was 0.33 eV (29% of the mean size) in rev-vdW-DF2, 0.49 (43%) in r²SCAN+rVV10, 0.33 (29%) in optB88-vdW and 0.29 (25%) in RPBE. In rev-vdW-DF2, all of them were too strong. RPBE's error is mostly that of NH₃ and two alkanes, which it binds too weakly or not at all. In rev-vdW-DF2, 7 differences between them of over 0.2 eV (0.61 on average) were 25% off, and 100% had the right sign. So rev-vdW-DF2 missed our pass mark (0.2 eV and 25%, with differences under 50% off and 85% right in sign). Trends between faces are barely tested. No measured case had a halogen, a precursor or a large ligand, or was on Mo or a compound.", "That check is of clean faces. Among spectators only two values were checked, water's binding among O on Ru and CO's barrier to burning among O on Rh (with 0.44 of a layer, against the measured 0.5), and the mean absolute error was 0.18 eV (20% of the mean size) in rev-vdW-DF2, 0.33 (37%) in r²SCAN+rVV10, 0.18 (21%) in optB88-vdW and 0.27 (30%) in RPBE. These are too few for a pass.", "A lower arrangement may exist. A fragment that is no step's reactant has seldom had such a start.", "Of 161 random states and tops on covered faces, a search twice as long from another seed found one lower by over 0.1 eV for 29 (18%), by 1.12 eV at most, and only a higher one for 25. It found one for 1 of the 2 that had none.", "In 14 random cases with no spin in the narrower cells, VASP's r²SCAN+rVV10 gave the saddles' heights over their two ends within 0.008 eV of this program's on average (1.0% of their mean size), and 0.04 eV at worst."], "search": "The learned potential PET-MAD relaxed 73 starts, and then 32 changes to the lowest. Another learned potential relaxed the lowest again. DFT relaxed 4 of the proposed structures.", "reaction": "0.5 H2(g) → H*", "its_energy_eV": {"covered": {"rev-vdW-DF2": -0.48, "r²SCAN+rVV10": -0.61, "optB88-vdW": -0.44, "RPBE": -0.32, "range": "0.29 eV, 63% of their mean size (0.17 eV without RPBE)", "signs": "agree"}, "clean": {"rev-vdW-DF2": -0.5, "r²SCAN+rVV10": -0.62, "optB88-vdW": -0.47, "RPBE": -0.37}}, "rise_from_the_clean_face_eV": {"rev-vdW-DF2": 0.02, "r²SCAN+rVV10": 0.01, "optB88-vdW": 0.03, "RPBE": 0.06, "range": "0.05 eV, of values near zero (0.02 eV without RPBE)", "signs": "too near zero to tell"}, "in_rev-vdW-DF2": {"bonded": "H to 1 Ir", "bonded_on_the_clean_face": "H to 1 Ir", "bonds_to_the_slab_Å": {"H1–Ir(s)": [1.6]}, "bader_charge_e": -0.05, "work_function_eV": {"the_layer_alone": 5.92, "with_it": 5.92}, "wavenumbers_cm-1": "484 488 2122", "to_the_nearest_spectators_Å": ["H1–N(l) 3.17", "H1–N(l) 3.17", "H1–N(l) 3.17"], "structure_Å": "H1 0.00 0.00 1.55; Ir(s) -0.01 0.00 -0.05; N(l) -2.72 -1.56 1.09; N(l) -0.01 3.14 1.09; N(l) 2.71 -1.56 1.06"}, "notes": ["Some of the clean face's values are from a cell of another width."], "run_times": ["a search for a fragment's layers with the learned potential PET-MAD (181 atoms): 3,808 s on 16 vCPUs (Intel Xeon).", "anneals by molecular dynamics, and relaxations with a learned potential, and not DFT (156 atoms): 113 s on one shared H100.", "relaxations with a learned potential, and not DFT, 2 runs (156 to 157 atoms): 1 s each on one shared H100.", "rev-vdW-DF2 relaxation of a slab in our DFT code, 8 runs (156 to 157 atoms): 157 to 597 s each on 16 vCPUs (AMD EPYC, Intel Xeon).", "a run of our DFT code that needed more memory, 3 runs (156 to 157 atoms): 254 to 365 s each on 16 vCPUs (AMD EPYC).", "rev-vdW-DF2 single point on a slab in our DFT code, with a search for lower electronic states, 3 runs (156 to 157 atoms): 612 to 1,382 s each on 32 vCPUs (AMD EPYC, Intel Xeon).", "a search for a fragment's poses with the learned potential PET-MAD (151 atoms): 114 s on 16 vCPUs (AMD EPYC).", "a search for a fragment's poses among spectators with the learned potential PET-MAD (157 atoms): 229 s on 16 vCPUs (AMD EPYC).", "r²SCAN+rVV10 single point on a slab in our DFT code, with a search for lower electronic states, 2 runs (156 to 157 atoms): 618 to 953 s each on 16 vCPUs (AMD EPYC, Intel Xeon).", "optB88-vdW single point on a slab in our DFT code, with a search for lower electronic states, 2 runs (156 to 157 atoms): 196 to 270 s each on 16 vCPUs (Intel Xeon).", "RPBE single point on a slab in our DFT code, with a search for lower electronic states, 2 runs (156 to 157 atoms): 138 to 181 s each on 16 vCPUs (AMD EPYC).", "rev-vdW-DF2 single point on a slab in our DFT code, with a search for lower electronic states (156 atoms): 140 s on 16 vCPUs (Intel Xeon).", "rev-vdW-DF2 force constants of an adsorbate by finite differences in our DFT code (157 atoms): 485 s on 16 vCPUs (Intel Xeon)."]}